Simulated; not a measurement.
{"property": "hyperfine couplings of a paramagnetic defect, as ESR and ENDOR would see them", "host": "4H-SiC", "formula": "SiC", "defect": "P on a site of Si next to an interstitial C", "symbol": "P_Si–C_i", "charge": 0, "spin_S": "1/2", "lies_on": "the hexagonal site of Si", "method": "Every coupling is calculated by DFT, and not measured, in the plane-wave PAW program VASP 6.6.1 (a patched build), with the tensors as in Szász, Hornos, Marsman and Gali (Phys. Rev. B 88, 075202). Each is under its method's name: the screened hybrid HSE06; DD-PBE0, an unscreened hybrid with a share of 1/ε∞ = 0.151 of exact exchange (with ε∞ from r²SCAN in our DFT code); the meta-GGA r²SCAN; or the GGA PBEsol. With less exact exchange a trapped carrier tends to spread further. The cell has 160 sites, on r²SCAN's lattice from our DFT code, with the Γ point alone, a cutoff of 400 eV and the PAW files C, P_GW and Si_GW. The starting structure and the spin came from an earlier search over sites, shapes and spins, in r²SCAN and HSE06 in our DFT code. HSE06 relaxed it at that spin, aiming at forces under 0.05 eV/Å. Each method was then made self-consistent at that one structure and spin, from HSE06's orbitals. To show the one k-point's error, which is probably smaller in the hybrids, PBEsol was also run on a 2×2×2 Monkhorst–Pack mesh. The contact term includes VASP's perturbative term for the core's polarisation at C, which VASP finds with a GGA's potential in every method. It leaves out the frozen core's polarisation at P and Si. The calculation is scalar-relativistic, with no spin–orbit coupling, and so has no g shift and no orbital term. It has no vibrations either. Nuclear spins, moments and abundances are from EasySpin's table, after Stone (IAEA INDC(NDS)-0658 and 0650).", "lab_check": "For nuclei other than transition-metal guests' own, the method passed its check against 73 measured couplings of 45 centres: HSE06's median error in a coupling's size was 7%, with 65 within 30%. DD-PBE0's was 7%, r²SCAN's 10% and PBEsol's 19%. HSE06's median error in 16 measured quadrupole couplings' sizes was 8%, and 58 of 71 centres had the point group of their source's model. Signs weren't checked, and many of the measured values were read from abstracts or from others' tables. Another 8 measured centres have no finished calculation.", "known_error": "In tests in HSE06 on a few centres, the largest coupling of the atom with the most spin changed by up to 7% in a cell twice as large (5 centres, in SiC, AlN, Si₃N₄ and HfO₂), by up to 3% with a higher cutoff and finer grids (9 centres), and by under 1% when relaxed further (10). In the first two of those tests, weaker couplings changed by up to 11% and 6%. All of those were at the Γ point. For five more centres in smaller cells of InGaZnO₄, In₂O₃ and ZnO, three of them at a mean-value point, the higher cutoff and finer grids changed none by over 4%. In narrower gaps the spin reaches further, and the errors are larger: for Se⁺ in Si, in PBEsol, 512 sites on a mesh changed the nearest Si's coupling by about 20%, and a weaker one by over a factor of two. Each PAW file was tested on a few small radicals or free ions, against all-electron X2C in PySCF in the same functional, with the coupling's operator by our own code. Each isotope below has VASP's error in a for the worst test with s-like spin, and for the worst with pure p or d spin, whose a comes from polarisation alone, where there was such a test. Those errors are percentages of the all-electron HSE06 value, and a positive one lies on the side away from zero. With p or d spin, much of r²SCAN's and PBEsol's difference from HSE06 in a is this error in the core's treatment, so b and the atoms' spins compare the functionals more fairly. The field gradients weren't tested in that way. Quadrupole couplings of B, Zn, Ga, Ge and In may be somewhat off. Searching 61 defects again, with three times the random moves, found a lower state at 7 of their 183 stable charges (4%).", "definitions": "Couplings are for H = S·A·I, with the state's whole spin S, and include the sign of the isotope's magnetic moment. The isotropic part a is the contact term. The axial part b is half of the dipolar principal value of largest size, so an axial tensor has a + 2b along its axis and a − b across it. At g = 2, 28.0 MHz splits a line by 1 mT. Vzz is the electric field gradient's principal value of largest size, and η is |Vxx − Vyy|/|Vzz|. In the methods other than HSE06, b and Vzz are from the principal values whose axes lie nearest to HSE06's. An atom's spin is the net spin, in electrons, of all the space that is nearer to it than to any other atom, so a vacancy's is shared among its neighbours. The parts by angular momentum are those within its PAW sphere, which misses much of a diffuse orbital and can take in some of a neighbour's. Places are in Å from the defect's middle. They and the axes are in the Cartesian frame of the primitive cell below. A small v is a vacancy.", "structure_in_HSE06": {"in_words": "One C lies between the sites, with 1 C at 1.40 Å, 1 P at 1.67 Å and 2 Si at 1.99 to 2.21 Å. One P lies 0.43 Å from a 4-fold site of Si, with 4 C at 1.67 to 1.82 Å. Those two atoms are 1.67 Å apart.", "atoms_as_element_x_y_z_spin": ["C 0.00 0.83 0.03 0.48", "P 0.00 -0.83 -0.03 0.04", "C 0.02 1.76 -1.02 0.12", "C 1.51 -1.41 -0.81 0.03", "C -1.50 -1.43 -0.81 0.03", "C 0.01 -0.74 1.79 0.01", "Si 0.01 1.24 1.98 0.00", "Si -1.58 2.36 -0.22 0.03", "Si 1.61 2.38 -0.23 0.03"]}, "spin_on_all_atoms_by_element": {"HSE06": {"C": 0.81, "P": 0.04, "Si": 0.16}, "DD-PBE0": {"C": 0.8, "P": 0.04, "Si": 0.17}, "r²SCAN": {"C": 0.82, "P": 0.03, "Si": 0.15}, "PBEsol": {"C": 0.78, "P": 0.04, "Si": 0.19}, "PBEsol on the mesh": {"C": 0.78, "P": 0.04, "Si": 0.18}}, "isotopes": {"¹³C": {"I": "1/2", "γ/2π_MHz/T": 10.708, "natural_abundance_percent": 1.07, "tests_on_radicals": {"with s-like spin": {"all_electron_a_in_HSE06_MHz": 288, "VASP's_error_percent": {"HSE06": 1, "r²SCAN": 9, "PBEsol": 5}}, "with pure p spin": {"all_electron_a_in_HSE06_MHz": 83.2, "VASP's_error_percent": {"HSE06": 5, "r²SCAN": 40, "PBEsol": 19}}, "VASP's_error_in_b_in_HSE06_percent": 3}}, "³¹P": {"I": "1/2", "γ/2π_MHz/T": 17.251, "natural_abundance_percent": 100.0, "tests_on_radicals": {"with s-like spin": {"all_electron_a_in_HSE06_MHz": 1159, "VASP's_error_percent": {"HSE06": 2, "r²SCAN": -4, "PBEsol": 3}}, "with pure p spin": {"all_electron_a_in_HSE06_MHz": 131, "VASP's_error_percent": {"HSE06": 14, "r²SCAN": -21, "PBEsol": 31}}, "VASP's_error_in_b_in_HSE06_percent": -1}}, "²⁹Si": {"I": "1/2", "γ/2π_MHz/T": -8.465, "natural_abundance_percent": 4.6832, "tests_on_radicals": {"with s-like spin": {"all_electron_a_in_HSE06_MHz": -416, "VASP's_error_percent": {"HSE06": 1, "r²SCAN": -5, "PBEsol": 2}}, "with pure p spin": {"all_electron_a_in_HSE06_MHz": -145, "VASP's_error_percent": {"HSE06": 3, "r²SCAN": -15, "PBEsol": 8}}, "VASP's_error_in_b_in_HSE06_percent": -1}}}, "about_the_shells": "No symmetry was imposed on the runs. The approximate point group has those of the crystal's operations that keep the nearby atoms within 0.07 Å (0.2 Å in a flexible network, if its bonds match), and the main spins and their couplings within 15%, in HSE06 or on a mesh if one was run. Spins and tensors are averaged over it, since the supercell and its k-point often have less symmetry than the defect. Where they split like nuclei by more than that, the group found is too low. A shell is the nuclei of one element that lie about as far from the defect's middle and whose principal values match within about 5% of the largest, by symmetry or by chance. Its values are their mean, and its place, neighbours and axis are those of one of them. Only the defect's own atoms, those with the most spin and the most strongly coupled are given, and none that lies nearly as close to the defect's image in the next cell. The values are for one frozen structure, whose spin can be gathered on fewer atoms than ESR finds. A real centre that hops or tunnels between like distortions shows their average, and one on another of the host's sites may differ.", "approximate_point_group": "Cs", "shells": [{"nucleus": "¹³C", "count": 1, "role": "the defect's own and the one with the most spin in HSE06", "place_Å": "0.00 0.83 0.03", "neighbours": "1 C at 1.40 Å, 1 P at 1.67 Å and 2 Si at 1.99 to 2.21 Å", "spin_on_each_atom": {"HSE06": 0.48, "DD-PBE0": 0.462, "r²SCAN": 0.483, "PBEsol": 0.417, "PBEsol on the mesh": 0.412}, "spin_in_its_sphere_in_HSE06": {"s": 0.013, "p": 0.244}, "isotropic_a_MHz": {"HSE06": 37.5, "DD-PBE0": 32.3, "r²SCAN": 74.3, "PBEsol": 25.7, "PBEsol on the mesh": 25.2}, "core's_part_of_a_in_HSE06_MHz": -51.7, "axial_b_MHz": {"HSE06": 44.8, "DD-PBE0": 43.5, "r²SCAN": 47.5, "PBEsol": 38.4, "PBEsol on the mesh": 38.4}, "principal_values_in_HSE06_MHz": [127, -7.64, -6.96], "axis_of_b_in_HSE06": "1.00 0.00 0.00"}, {"nucleus": "³¹P", "count": 1, "role": "the defect's own", "place_Å": "0.00 -0.83 -0.03", "from_the_nearest_atom_with_the_most_spin_Å": 1.67, "neighbours": "4 C at 1.67 to 1.82 Å", "spin_on_each_atom": {"HSE06": 0.037, "DD-PBE0": 0.038, "r²SCAN": 0.035, "PBEsol": 0.039, "PBEsol on the mesh": 0.038}, "spin_in_its_sphere_in_HSE06": {"s": -0.003, "p": -0.009, "d": 0.035}, "isotropic_a_MHz": {"HSE06": -59.6, "DD-PBE0": -52.2, "r²SCAN": -52.3, "PBEsol": -38.4, "PBEsol on the mesh": -37.7}, "axial_b_MHz": {"HSE06": -3.85, "DD-PBE0": -3.74, "r²SCAN": -4.37, "PBEsol": -3.55, "PBEsol on the mesh": -3.5}, "principal_values_in_HSE06_MHz": [-67.3, -57.3, -54.3], "axis_of_b_in_HSE06": "0.00 0.86 -0.51"}, {"nucleus": "²⁹Si", "count": 2, "place_Å": "-1.58 2.36 -0.22", "from_the_nearest_atom_with_the_most_spin_Å": 2.21, "neighbours": "5 C at 1.86 to 2.21 Å", "spin_on_each_atom": {"HSE06": 0.034, "DD-PBE0": 0.034, "r²SCAN": 0.031, "PBEsol": 0.036, "PBEsol on the mesh": 0.035}, "spin_in_its_sphere_in_HSE06": {"s": 0.005, "p": 0.003, "d": 0.013}, "isotropic_a_MHz": {"HSE06": -46.1, "DD-PBE0": -47.5, "r²SCAN": -46.7, "PBEsol": -51.6, "PBEsol on the mesh": -41.9}, "axial_b_MHz": {"HSE06": -3.08, "DD-PBE0": -2.99, "r²SCAN": -3.12, "PBEsol": -2.65, "PBEsol on the mesh": -2.64}, "principal_values_in_HSE06_MHz": [-52.3, -44.2, -41.8], "axis_of_b_in_HSE06": "0.72 -0.11 -0.68"}, {"nucleus": "¹³C", "count": 2, "place_Å": "-1.50 -1.43 -0.81", "from_the_nearest_atom_with_the_most_spin_Å": 2.84, "neighbours": "1 P at 1.80 Å and 3 Si at 1.88 to 1.93 Å", "spin_on_each_atom": {"HSE06": 0.03, "DD-PBE0": 0.03, "r²SCAN": 0.031, "PBEsol": 0.03, "PBEsol on the mesh": 0.031}, "spin_in_its_sphere_in_HSE06": {"s": 0.005, "p": 0.014}, "isotropic_a_MHz": {"HSE06": 32.2, "DD-PBE0": 32.3, "r²SCAN": 34.3, "PBEsol": 33.0, "PBEsol on the mesh": 32.0}, "core's_part_of_a_in_HSE06_MHz": -2.17, "axial_b_MHz": {"HSE06": 2.95, "DD-PBE0": 2.92, "r²SCAN": 3.1, "PBEsol": 2.83, "PBEsol on the mesh": 3.01}, "principal_values_in_HSE06_MHz": [38.1, 29.4, 29.1], "axis_of_b_in_HSE06": "0.50 0.74 0.45"}, {"nucleus": "¹³C", "count": 2, "place_Å": "1.59 4.12 -0.86", "from_the_nearest_atom_with_the_most_spin_Å": 3.76, "neighbours": "4 Si at 1.85 to 1.89 Å", "spin_on_each_atom": {"HSE06": 0.022, "DD-PBE0": 0.023, "r²SCAN": 0.023, "PBEsol": 0.025, "PBEsol on the mesh": 0.027}, "spin_in_its_sphere_in_HSE06": {"s": 0.003, "p": 0.011}, "isotropic_a_MHz": {"HSE06": 22.5, "DD-PBE0": 22.5, "r²SCAN": 23.7, "PBEsol": 22.8, "PBEsol on the mesh": 21.5}, "core's_part_of_a_in_HSE06_MHz": -1.71, "axial_b_MHz": {"HSE06": 2.16, "DD-PBE0": 2.22, "r²SCAN": 2.24, "PBEsol": 2.35, "PBEsol on the mesh": 2.62}, "principal_values_in_HSE06_MHz": [26.8, 20.4, 20.3], "axis_of_b_in_HSE06": "0.26 0.96 -0.08"}, {"nucleus": "¹³C", "count": 2, "place_Å": "-1.57 2.26 1.66", "from_the_nearest_atom_with_the_most_spin_Å": 2.67, "neighbours": "4 Si at 1.85 to 1.91 Å", "spin_on_each_atom": {"HSE06": 0.021, "DD-PBE0": 0.022, "r²SCAN": 0.022, "PBEsol": 0.024, "PBEsol on the mesh": 0.023}, "spin_in_its_sphere_in_HSE06": {"s": 0.004, "p": 0.011}, "isotropic_a_MHz": {"HSE06": 20.6, "DD-PBE0": 20.4, "r²SCAN": 21.7, "PBEsol": 20.4, "PBEsol on the mesh": 22.1}, "core's_part_of_a_in_HSE06_MHz": -1.65, "axial_b_MHz": {"HSE06": 2.34, "DD-PBE0": 2.38, "r²SCAN": 2.53, "PBEsol": 2.48, "PBEsol on the mesh": 2.41}, "principal_values_in_HSE06_MHz": [25.2, 18.3, 18.1], "axis_of_b_in_HSE06": "-0.46 0.54 0.71"}, {"nucleus": "¹³C", "count": 1, "place_Å": "0.02 1.76 -1.02", "from_the_nearest_atom_with_the_most_spin_Å": 1.4, "neighbours": "1 C at 1.40 Å and 3 Si at 1.83 to 1.88 Å", "spin_on_each_atom": {"HSE06": 0.122, "DD-PBE0": 0.123, "r²SCAN": 0.117, "PBEsol": 0.122, "PBEsol on the mesh": 0.125}, "spin_in_its_sphere_in_HSE06": {"s": 0.001, "p": 0.055}, "isotropic_a_MHz": {"HSE06": -4.73, "DD-PBE0": -5.0, "PBEsol": -3.46, "PBEsol on the mesh": -3.35}, "core's_part_of_a_in_HSE06_MHz": -12.1, "axial_b_MHz": {"HSE06": 12.2, "DD-PBE0": 12.1, "r²SCAN": 11.8, "PBEsol": 11.6, "PBEsol on the mesh": 11.9}, "principal_values_in_HSE06_MHz": [19.7, -18.2, -15.7], "axis_of_b_in_HSE06": "1.00 0.00 0.00"}, {"nucleus": "²⁹Si", "count": 2, "place_Å": "-1.57 -1.44 2.37", "from_the_nearest_atom_with_the_most_spin_Å": 3.62, "neighbours": "4 C at 1.83 to 1.89 Å", "spin_on_each_atom": {"HSE06": 0.004, "DD-PBE0": 0.004, "r²SCAN": 0.004, "PBEsol": 0.004, "PBEsol on the mesh": 0.004}, "spin_in_its_sphere_in_HSE06": {"s": 0.001, "p": 0.002}, "isotropic_a_MHz": {"HSE06": -13.0, "DD-PBE0": -13.5, "r²SCAN": -13.7, "PBEsol": -14.6, "PBEsol on the mesh": -14.2}, "axial_b_MHz": {"HSE06": -0.97, "DD-PBE0": -0.97, "r²SCAN": -1.0, "PBEsol": -0.98, "PBEsol on the mesh": -0.98}, "principal_values_in_HSE06_MHz": [-15.0, -12.1, -12.0], "axis_of_b_in_HSE06": "0.64 0.51 -0.58"}], "agreement_between_methods": {"about": "Each is against HSE06. The overlap is 1 − Σ|s − s′|/Σ(|s| + |s′|) over all atoms, and is 1 where their spins are the same. The counts and the mean are over the shells above that have a principal value of 5 MHz or more in HSE06, and the mean is of the changes' sizes, in the principal value whose axis lies nearest to that of HSE06's largest.", "DD-PBE0": {"overlap_of_the_atoms'_spins": 0.98, "shells_with_the_same_sign_of_a": "8 of 8", "same_strongest_shell": true, "mean_change_in_the_largest_principal_value_percent": 3}, "r²SCAN": {"overlap_of_the_atoms'_spins": 0.98, "shells_with_the_same_sign_of_a": "7 of 8", "same_strongest_shell": true, "mean_change_in_the_largest_principal_value_percent": 13}, "PBEsol": {"overlap_of_the_atoms'_spins": 0.94, "shells_with_the_same_sign_of_a": "8 of 8", "same_strongest_shell": true, "mean_change_in_the_largest_principal_value_percent": 9}}, "host_crystal": {"space_group": "P6_3mc", "primitive_cell_Å": ["3.0779 0.0000 0.0000", "-1.5390 2.6655 0.0000", "0.0000 0.0000 10.0772"], "supercell_matrix": [[0, 4, 0], [2, -1, -1], [-5, -2, 0]], "nearest_image_Å": 12.3}, "run_times": ["a rough start in PBEsol or PBEsol+U, an HSE06 relaxation, and the couplings in HSE06 and then in the three other methods, and in PBEsol on a mesh, in VASP (161 atoms): 3,999 s on 16 vCPUs (AMD EPYC)."]}